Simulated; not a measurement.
{"material": "amorphous SiO₂/largely crystalline HfO₂ with an oxide layer of 50% Nb and 50% Tb", "family": "dipole layers between amorphous silica and largely crystalline hafnia", "design": {"dopant": "Nb", "codopant": "Tb", "share": 50}, "added_cations_1e14_per_cm2": {"Nb": 3.63, "Tb": 3.63}, "method": "Learned potentials made this structure. NEP89 quenched the two films, and PET-MAD relaxed them, and then, with every mass set to 25 u, melted the middle of the stack at 5000 K, held it at 3200 K for 4.5 ps, cooled it to 1400 K in 9 ps and then to 100 K, and relaxed it. r²SCAN in our DFT code at 500 eV (PAW, Γ point, dipole correction) then relaxed it for up to 12 steps, towards 0.12 eV/Å. Atoms tagged 0 stayed where the potentials put them, and those tagged 2 moved as one body. The undoped stacks' and crystalline oxides' values were calculated beforehand in our DFT code, with the same PAW files. A threshold shift is the vacuum step of a blank, which is the same stack with a layer of HfO₂, less this stack's. The learned potential is poor for open 4f shells, so it melted Y in place of Tb, and only the DFT relaxation tells the two apart. There Tb is trivalent, with its 4f electrons held in the core, so their levels are left out of the gap.", "check_against_measurements": "This method missed its check: for six elements, differences between mean shifts were 0.32 V off, where 0.25 was allowed and predicting no change gives 0.44. That supports a large change's direction, and not its size. The other quantities are unchecked. No measured shift was compared for Nb. No measured shift was compared for Tb.", "limits": "There is no silicon channel, gate metal or fixed charge, and the layer was put at the interface by hand. The potentials have no explicit long-range electrostatics. PET-MAD's energies favour large dipoles more than r²SCAN's do, so it probably exaggerates differences between layers. The slab's free faces can set its gap. The melt's height is fixed by an assumed volume for each oxide, which the added thickness mostly repeats.", "note": "This is one small glass. Its step scatters from glass to glass by 0.6 to 1.2 V, depending on the layer, so only the mean of many is a prediction. A state's shares are as our DFT code divides it among the atoms, and another division would give other shares.", "caution": "Some of these results are doubtful; see the notes after them.", "zero_of_the_shifts": "The blank only adds HfO₂ to HfO₂, which should shift nothing, yet its vacuum step lies 0.26 ± 0.05 V from that of the stack with no layer, for an unknown cause. So the zero of these shifts is unsure by about that much, and those from the blank were mostly more negative than the measured ones. This layer's mean shift is negative from the blank and positive from the stack with no layer, so the calculation doesn't show which way it moves a threshold.", "threshold_shift_of_all_cells_V": {"mean": -0.138, "standard_error": 0.072, "cells": 128, "mean_from_the_stack_with_no_layer": 0.127}, "r2SCAN": {"vacuum_step_hafnia_less_silica_eV": -1.039, "slab_gap_eV": 3.842, "highest_filled_state_shares": {"O": 0.94, "Si": 0.0, "Hf": 0.05, "Nb": 0.0, "Tb": 0.0}, "lowest_empty_state_shares": {"O": 0.32, "Si": 0.0, "Hf": 0.07, "Nb": 0.59, "Tb": 0.02}, "threshold_shift_V": -0.349, "largest_force_left_eV_per_angstrom": 0.088, "dopants": {"Nb": {"effective_coordination_number": 4.62, "oxygen_bond_angstrom": 1.921, "share_of_its_oxygens_on_Si": 0.06, "share_of_its_oxygens_on_Hf": 0.61}, "Tb": {"effective_coordination_number": 5.12, "oxygen_bond_angstrom": 2.258, "share_of_its_oxygens_on_Si": 0.39, "share_of_its_oxygens_on_Hf": 0.28}}, "Si_O_Si_bridges": 45, "oxygens_on_one_Si": 6, "O_O_bonds": 0}, "structure_from_the_learned_potentials": {"cell_angstrom": [10.5, 10.5, 29.0], "elements": "O O O Si O O Si Si O O O O O O Si O O Si Si O O O Si O O Si Si Si Si O O O Si Si O O O O O O O O O Si O Si O O O O O O Si Si Si O Si O Si O Si O O Si O Si Si O O O O O O O Hf O O O Hf O O O Hf O O O O Hf Hf Hf O Hf Hf Hf O Hf Hf O Hf O Hf Hf O O O Hf Hf O O O O O Hf O O O Hf O O O Hf Hf O Hf O Hf Hf O O O O O O O O O Hf O O O O O O O Nb O O O Nb O O Tb O Nb Tb O O Nb O O O O Tb Tb O O O O", "tags": "001010111011001110000110000011110101011110001100110011000111111100001100212122211211121222112121112111212212211112122212222121111112221122221212111111111111111111111111", "positions_angstrom": [[1.993, 1.491, 8.598], [4.124, 2.274, 7.201], [1.962, 9.001, 12.086], [9.264, 4.665, 5.677], [0.805, 8.319, 9.797], [5.684, 2.677, 5.169], [4.799, 10.191, 9.255], [3.739, 4.427, 10.743], [8.667, 8.841, 9.66], [8.797, 4.752, 7.231], [7.383, 8.568, 11.9], [0.786, 5.77, 9.5], [2.145, 7.383, 7.661], [10.11, 0.345, 8.353], [6.452, 5.635, 10.265], [9.92, 9.217, 12.087], [3.389, 3.688, 9.372], [0.971, 0.713, 7.59], [4.201, 2.12, 5.595], [4.209, 0.537, 5.233], [8.827, 8.846, 5.686], [4.26, 3.222, 11.703], [8.723, 10.266, 8.902], [0.707, 1.694, 6.308], [6.186, 9.282, 5.666], [2.077, 8.446, 6.428], [9.853, 7.606, 5.996], [4.667, 9.713, 6.054], [4.5, 1.672, 11.367], [3.209, 0.849, 11.93], [9.0, 3.281, 9.28], [6.72, 4.605, 9.017], [0.854, 7.152, 8.626], [9.136, 2.163, 10.442], [7.365, 2.613, 7.3], [9.454, 6.408, 18.354], [4.688, 10.034, 7.642], [3.647, 9.446, 10.137], [0.541, 6.85, 11.935], [4.524, 9.284, 12.767], [8.063, 2.685, 11.608], [10.065, 7.369, 7.622], [2.804, 2.816, 5.022], [7.881, 3.848, 8.218], [4.763, 1.26, 9.814], [7.275, 1.751, 12.668], [1.689, 9.894, 7.033], [1.978, 3.761, 7.299], [0.018, 1.822, 11.132], [6.688, 7.118, 9.679], [3.549, 8.567, 5.753], [7.71, 10.076, 7.689], [3.376, 9.664, 11.748], [0.891, 5.481, 11.114], [2.926, 2.761, 8.168], [8.186, 3.61, 5.003], [1.425, 3.113, 5.914], [6.183, 9.624, 9.813], [8.488, 9.303, 12.839], [8.102, 0.4, 13.015], [7.209, 8.493, 10.295], [7.334, 5.441, 11.56], [5.773, 1.236, 12.31], [0.635, 8.398, 11.417], [9.304, 6.249, 5.26], [7.235, 2.443, 5.678], [7.643, 9.903, 6.079], [7.726, 0.898, 5.387], [8.263, 0.874, 9.966], [2.433, 5.066, 11.436], [0.268, 4.088, 5.343], [0.856, 7.983, 5.445], [8.342, 4.824, 23.944], [0.168, 7.377, 16.306], [1.798, 3.071, 23.568], [7.147, 4.758, 19.134], [8.34, 1.324, 23.94], [0.326, 10.072, 22.183], [9.712, 8.321, 22.469], [3.634, 1.67, 15.326], [3.884, 8.323, 20.38], [0.324, 3.073, 22.181], [3.005, 10.163, 19.84], [2.112, 3.89, 14.487], [3.287, 9.6, 15.421], [3.049, 10.079, 21.985], [4.384, 4.838, 20.373], [1.798, 10.072, 23.57], [1.798, 6.57, 23.564], [7.049, 6.571, 23.572], [9.084, 1.228, 16.704], [3.305, 3.06, 19.811], [4.464, 8.324, 22.466], [0.265, 1.101, 18.418], [3.092, 8.324, 23.936], [7.967, 9.804, 19.984], [8.119, 6.572, 19.861], [6.923, 8.114, 19.79], [7.045, 3.071, 23.569], [9.292, 10.106, 18.531], [8.524, 3.272, 19.792], [0.54, 5.079, 18.514], [0.65, 1.323, 23.996], [0.744, 9.987, 16.907], [3.093, 4.821, 23.934], [9.712, 1.322, 22.469], [10.493, 8.362, 18.174], [5.901, 8.326, 23.997], [5.574, 3.071, 22.178], [4.263, 1.281, 20.347], [1.625, 1.925, 16.901], [1.085, 0.69, 14.193], [7.596, 10.216, 17.0], [3.051, 6.573, 21.98], [7.39, 3.568, 16.674], [5.577, 6.574, 22.182], [4.46, 1.321, 22.469], [0.651, 4.825, 23.994], [6.799, 0.271, 18.675], [8.3, 10.072, 21.985], [7.048, 10.072, 23.568], [9.71, 4.822, 22.469], [8.343, 8.322, 23.942], [5.915, 4.964, 17.28], [0.652, 8.319, 23.995], [3.282, 6.469, 19.78], [8.693, 7.145, 15.644], [1.634, 4.726, 16.883], [8.463, 8.448, 17.143], [1.944, 4.658, 19.812], [9.275, 1.406, 20.268], [8.299, 6.572, 21.986], [0.327, 6.571, 22.175], [5.9, 4.822, 23.993], [1.858, 1.641, 19.548], [9.535, 4.852, 20.389], [4.463, 4.822, 22.464], [5.898, 1.321, 23.995], [3.046, 3.068, 21.981], [3.091, 1.324, 23.944], [1.536, 6.988, 18.808], [8.296, 3.076, 21.985], [3.546, 9.392, 18.021], [5.579, 10.073, 22.176], [3.106, 3.374, 16.087], [8.43, 8.597, 14.282], [10.01, 3.198, 18.455], [3.987, 3.388, 17.961], [1.936, 0.379, 15.748], [4.612, 6.597, 18.062], [4.627, 4.411, 15.792], [1.35, 6.007, 15.108], [5.805, 9.062, 16.16], [4.236, 8.163, 16.809], [8.605, 4.58, 12.98], [1.128, 9.762, 19.358], [6.983, 6.203, 16.257], [8.184, 2.395, 15.529], [6.885, 0.901, 15.471], [10.493, 4.375, 11.85], [3.201, 7.106, 15.739], [7.103, 2.862, 13.838], [0.924, 2.494, 13.0], [5.038, 10.482, 14.496], [4.859, 5.54, 10.581], [9.459, 8.22, 20.281], [9.614, 2.924, 14.355], [9.614, 5.788, 14.485]]}, "structure_after_r2SCAN": {"cell_angstrom": [10.5, 10.5, 29.0], "elements": "O O O Si O O Si Si O O O O O O Si O O Si Si O O O Si O O Si Si Si Si O O O Si Si O O O O O O O O O Si O Si O O O O O O Si Si Si O Si O Si O Si O O Si O Si Si O O O O O O O Hf O O O Hf O O O Hf O O O O Hf Hf Hf O Hf Hf Hf O Hf Hf O Hf O Hf Hf O O O Hf Hf O O O O O Hf O O O Hf O O O Hf Hf O Hf O Hf Hf O O O O O O O O O Hf O O O O O O O Nb O O O Nb O O Tb O Nb Tb O O Nb O O O O Tb Tb O O O O", "tags": "001010111011001110000110000011110101011110001100110011000111111100001100212122211211121222112121112111212212211112122212222121111112221122221212111111111111111111111111", "positions_angstrom": [[1.993, 1.491, 8.598], [4.124, 2.274, 7.201], [1.864, 9.273, 11.995], [9.264, 4.665, 5.677], [0.753, 8.282, 9.821], [5.684, 2.677, 5.169], [4.818, 10.201, 9.236], [3.808, 4.389, 10.715], [8.66, 8.902, 9.734], [8.797, 4.752, 7.231], [7.353, 8.52, 11.975], [0.853, 5.767, 9.511], [2.145, 7.383, 7.661], [10.11, 0.345, 8.353], [6.378, 5.631, 10.224], [9.892, 8.894, 12.227], [3.448, 3.629, 9.368], [0.971, 0.713, 7.59], [4.201, 2.12, 5.595], [4.209, 0.537, 5.233], [8.827, 8.846, 5.686], [4.599, 3.279, 11.6], [8.714, 10.283, 8.906], [0.707, 1.694, 6.308], [6.186, 9.282, 5.666], [2.077, 8.446, 6.428], [9.853, 7.606, 5.996], [4.667, 9.713, 6.054], [4.655, 1.704, 11.303], [3.297, 0.98, 11.848], [8.999, 3.322, 9.28], [6.689, 4.603, 8.981], [0.854, 7.152, 8.626], [9.151, 2.174, 10.4], [7.365, 2.613, 7.3], [9.521, 6.16, 18.079], [4.688, 10.034, 7.642], [3.567, 9.547, 10.036], [0.952, 6.821, 11.978], [4.461, 9.276, 12.605], [8.141, 2.638, 11.631], [10.065, 7.369, 7.622], [2.804, 2.816, 5.022], [7.881, 3.848, 8.218], [4.886, 1.27, 9.757], [7.356, 1.662, 12.653], [1.689, 9.894, 7.033], [1.978, 3.761, 7.299], [0.062, 1.824, 11.008], [6.795, 7.093, 9.701], [3.549, 8.567, 5.753], [7.71, 10.076, 7.689], [3.328, 9.791, 11.64], [0.963, 5.425, 11.114], [2.926, 2.761, 8.168], [8.186, 3.61, 5.003], [1.425, 3.113, 5.914], [6.141, 9.555, 9.851], [8.481, 9.197, 12.938], [8.222, 0.33, 12.98], [7.213, 8.484, 10.356], [7.13, 5.327, 11.572], [5.877, 1.139, 12.243], [0.69, 8.354, 11.447], [9.304, 6.249, 5.26], [7.235, 2.443, 5.678], [7.643, 9.903, 6.079], [7.726, 0.898, 5.387], [8.227, 0.925, 9.915], [2.412, 4.741, 11.446], [0.268, 4.088, 5.343], [0.856, 7.983, 5.445], [8.432, 4.646, 23.706], [0.203, 7.324, 16.159], [1.888, 2.893, 23.33], [7.174, 4.634, 19.032], [8.43, 1.146, 23.701], [0.417, 9.894, 21.944], [9.803, 8.143, 22.231], [3.651, 1.583, 15.111], [3.962, 8.146, 20.153], [0.415, 2.895, 21.942], [3.103, 10.001, 19.622], [2.164, 3.841, 14.282], [3.309, 9.494, 15.274], [3.14, 9.901, 21.746], [4.47, 4.671, 20.136], [1.889, 9.894, 23.332], [1.889, 6.392, 23.326], [7.14, 6.393, 23.334], [9.194, 1.0, 16.436], [3.414, 2.89, 19.586], [4.555, 8.146, 22.228], [0.346, 0.957, 18.251], [3.183, 8.146, 23.698], [8.03, 9.585, 19.744], [8.181, 6.388, 19.625], [6.968, 7.921, 19.738], [7.136, 2.893, 23.33], [9.385, 9.964, 18.301], [8.574, 3.114, 19.539], [0.614, 4.888, 18.296], [0.74, 1.144, 23.758], [0.84, 9.858, 16.751], [3.183, 4.643, 23.696], [9.803, 1.144, 22.23], [10.597, 8.211, 18.046], [5.992, 8.147, 23.758], [5.665, 2.892, 21.94], [4.382, 1.119, 20.107], [1.695, 1.832, 16.726], [1.066, 0.631, 14.042], [7.711, 10.006, 16.767], [3.141, 6.395, 21.742], [7.381, 3.272, 16.794], [5.667, 6.395, 21.944], [4.55, 1.143, 22.23], [0.742, 4.646, 23.756], [6.879, 0.055, 18.418], [8.391, 9.894, 21.747], [7.138, 9.894, 23.33], [9.801, 4.644, 22.231], [8.433, 8.144, 23.704], [5.877, 4.733, 17.179], [0.742, 8.141, 23.757], [3.346, 6.301, 19.57], [8.7, 6.985, 15.67], [1.708, 4.637, 16.65], [8.359, 8.176, 17.241], [2.032, 4.454, 19.576], [9.386, 1.262, 20.029], [8.389, 6.394, 21.748], [0.417, 6.393, 21.936], [5.991, 4.644, 23.755], [1.975, 1.471, 19.332], [9.612, 4.674, 20.147], [4.554, 4.644, 22.226], [5.989, 1.143, 23.757], [3.136, 2.889, 21.743], [3.182, 1.145, 23.706], [1.585, 6.814, 18.649], [8.387, 2.897, 21.746], [3.616, 9.232, 17.817], [5.669, 9.895, 21.938], [3.154, 3.305, 15.852], [8.357, 8.629, 14.45], [10.066, 3.032, 18.207], [4.126, 3.298, 17.741], [1.96, 0.291, 15.572], [4.633, 6.432, 17.835], [4.692, 4.292, 15.555], [1.366, 5.985, 14.856], [5.843, 8.871, 15.94], [4.274, 8.013, 16.579], [8.49, 4.553, 12.982], [1.215, 9.603, 19.199], [7.045, 5.896, 16.118], [8.21, 2.27, 15.492], [6.912, 0.784, 15.36], [10.397, 4.456, 11.811], [3.25, 6.98, 15.477], [7.124, 2.758, 13.828], [0.891, 2.496, 12.925], [5.061, 10.403, 14.364], [4.75, 5.644, 10.432], [9.542, 8.031, 20.019], [9.615, 2.925, 14.333], [9.612, 5.826, 14.324]]}, "notes_on_the_results": {"known_limit": "Where our DFT code holds a lanthanide's 4f shell in the core, it uses pslibrary's PAW files with an added f projector. That projector was set by agreement with VASP, so a repeat in VASP isn't wholly independent. "}, "run_times": ["melt and quench of 2 cells with the learned potential PET-MAD, 64 runs (168 atoms): 2,110 to 5,756 s each on 4 vCPUs (AMD EPYC, Intel Xeon).", "r²SCAN relaxation in our DFT code, 128 runs (168 atoms): 141 to 1,227 s each on 16 vCPUs (AMD EPYC, Intel Xeon).", "HSE06 single point in our DFT code, 4 runs (168 atoms): 643 to 1,823 s each on 16 vCPUs (AMD EPYC, Intel Xeon)."]}